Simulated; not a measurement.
{"defect": "a vacancy of P", "place": "0.7 Å into the In₀.₅Ga₀.₅P from interface 1, the (001) interface of GaAs under In₀.₅Ga₀.₅P", "stack": "In₀.₅Ga₀.₅P on GaAs(001)", "series": ["the P vacancy in a stack of In₀.₅Ga₀.₅P on GaAs(001), by its depth at interface 1, the (001) interface of GaAs under In₀.₅Ga₀.₅P"], "model": "The clean cell has 192 atoms and is 11.3 × 11.3 Å in the plane. It repeats 18 Å of GaAs and 16 Å of In₀.₅Ga₀.₅P, with no vacuum. The cell is a coherent (001) superlattice of 18 Å of GaAs and 16 Å of In₀.₅Ga₀.₅P, with GaAs's r²SCAN lattice constant in the plane (a = 5.668 Å). The In₀.₅Ga₀.₅P is compressed by 0.2%. An alloy is ordered, so that each site's four neighbours have their sublattice's mean composition, and its band edges differ somewhat from a random one's. Both interfaces have Ga–P bonds. It was built from the ideal lattices, and r²SCAN relaxed its atoms and its period.", "method": "Plane-wave PAW DFT in our DFT code, with waves that fade out about a cutoff of 510 eV and end at 561, the one k-point (¼, ¼, ¼) and 0.01 eV of Gaussian smearing. The meta-GGA r²SCAN and the screened hybrid HSE06 each relaxed all the atoms, at a fixed lattice. The learned potential PET-MAD, which knows no charge, relaxed 70 starts near this site and proposed 28 forms. Rough neutral single points, and then the relaxed states' orbitals, suggested which charges could be stable with the Fermi level between about -0.4 and 1.5 eV on HSE06's scale below. No charge past ±4 was tried, nor past ±2 in a cell that differs from the clean one only by an O atom or an added H. r²SCAN relaxed the likeliest forms, and some that were built by rule, with the charge +3, +2, +1, 0, −1, −2, −3 or −4. In each charge that it held, it also relaxed any new form among the lowest two that another learned potential found from those forms and 32 or more distortions. That search had two rounds, whose starts and forms are counted together, repeats included. The second had more and other distortions, and handed up to twice as many forms to r²SCAN. HSE06 relaxed the lowest of them and further starts, with the charge +3, +2, +1, 0, −1, −2 or −3. Each charge's lowest state was then solved again, in every functional, with a free spin and a search for lower electronic states. A charge counts only if it stays at the defect. Its periodic images are removed by this study's own solution of Komsa and Pasquarello's model, with a Gaussian charge and a fitted dipole between layers of calculated permittivity, lined up at the far atoms. As a check, HSE06 relaxed each state again in a cell of twice the area, without that search. A layer's band edges are calculated apart, in the same functional on a k-mesh, and lined up by the potential at its inner atoms. They are the bulk material's, and lack a thin layer's confinement, though a monolayer's are those of the lone sheet. A crystal's have r²SCAN's shift from spin–orbit coupling, which nothing else has, and a glass's lie in the tails of its bands. No energy has vibrations or temperature.", "known_errors": "Against 10 measured levels of dangling bonds at Si and SiC under SiO₂, HSE06 was 0.58 eV off on average (28% of the gap). That failed our check, as it did no better between like cases than predicting no change. On Si its +1/0 levels were on average 0.31 eV too low (28%), and its 0/−1 levels 0.13 eV too high (12%). On SiC those of a C adatom over a second-layer C, which may not be the measured centre, were 2.01 eV too high (62%). Against 46 measured levels of main-group defects in bulk crystals, placed in the middle of such stacks' channels, HSE06 gave a value for 43, and was 0.13 eV off on average (7% of the gap). That missed our marks, but beat predicting no change between like cases. Against 24 measured levels of transition metals placed likewise, HSE06 was 0.18 eV off on average (13% of the gap). That passed our check. Against 7 measured valence offsets of heterojunctions, HSE06 was 0.12 eV off on average (23% of their size). That missed our marks, but beat predicting no change between like cases. HSE06's isotropic hyperfine couplings were a median of 22% from 9 measured ones. That missed our marks, but beat predicting no change between like cases. A 4×4 k-mesh moved r²SCAN's formation energies of seven defects by up to 0.03 eV (about 1%) in a stack on Si that is 12 Å wide, and a Si vacancy's by 0.18 eV (about 5%) in one of 11 Å. The search for forms had one round unless the method says two, and it can miss a lower one, above all in a glass. After one round, a harder search put some charge over 0.1 eV lower in r²SCAN in 18 of 70 random defects, by 0.55 eV on average (19% of those formation energies) and up to 1.3. After two, a third round did so in 8 of 50 others, by 0.47 eV on average (23% of those formation energies) and up to 1.0. A state with fewer than two unpaired electrons had our DFT code's light search for lower electronic states, and its standard one lowered none of 180 such states. In 139 defects, VASP's r²SCAN levels on the same structures differed by 0.02 eV on average (0.8% of the first layer's HSE06 gap).", "notes": ["In HSE06 these atoms have left their sites in the clean stack, by up to 1.6 Å: in charge −3, In113. The energies and levels of such a charge include that rearrangement.", "A cell of twice the area moves HSE06's energy of charge −1 by +0.25 eV, −2 by +0.17 eV and −3 by +0.16 eV, so the values aren't converged to better than that.", "At a level outside the gap of GaAs, one of the two charges would in time give its carrier to those bands. It stays at the defect here, since this thin cell's gap is wider or its own atoms hold it."], "conventions": "Edges, levels and orbitals count from each functional's own valence edge of GaAs, where that layer comes nearest to the defect. A formation energy has the Fermi level there, and exchanges atoms with black P. A solid element has its r²SCAN structure, a dense k-mesh, and no spin unless it's Cr, Mn, Fe, Co or Ni. Atoms keep their numbers in the clean stack. The near atoms' places count from the defect's centre, with z across the layers. Each is at its periodic image nearest that, so a bond may cross the cell's edge. An IAO charge is an atom's charge in our DFT code's intrinsic atomic orbitals. A distortion includes any shift of whole layers against each other, which so small a cell can exaggerate.", "the_site_in_the_clean_stack_in_HSE06": {"atoms": [{"atom": "P105", "bonds_angstrom": ["Ga 2.387", "Ga 2.390", "Ga 2.404", "In 2.531"], "bond_angles_degrees": [105.1, 106.5, 109.1, 110.4, 111.9, 113.5], "iao_charge": -0.18}], "distances_between_its_neighbours_angstrom": [3.92, 3.93, 3.94, 3.96, 4.01, 4.01]}, "band_edges_eV": {"HSE06": {"GaAs": {"valence": 0.0, "conduction": 1.25}, "In₀.₅Ga₀.₅P": {"valence": -0.36, "conduction": 1.4}}, "HISS": {"GaAs": {"valence": 0.0, "conduction": 1.62}, "In₀.₅Ga₀.₅P": {"valence": -0.38, "conduction": 1.76}}, "TASK": {"GaAs": {"valence": 0.0, "conduction": 1.56}, "In₀.₅Ga₀.₅P": {"valence": -0.33, "conduction": 1.79}}, "r²SCAN": {"GaAs": {"valence": 0.0, "conduction": 0.85}, "In₀.₅Ga₀.₅P": {"valence": -0.31, "conduction": 1.05}}, "G₀W₀ from HSE06, in the bulk crystal, on HSE06's scale, with no like correction to the defect's levels": {"known_error": "G₀W₀'s edges aren't shown to be better than the hybrids'. It has no vertex terms or vibrations, its gap of Si is 1.41 eV, or 26% over the 1.12 measured at room temperature, and a start from r²SCAN made seven crystals' gaps 6 to 15% narrower.", "GaAs": {"valence": -0.58, "conduction": 0.91}, "In₀.₅Ga₀.₅P": {"valence": -0.95, "conduction": 1.04}}}, "lowest held charges as the Fermi level rises through the gap of GaAs": {"HSE06": ["+1", "0", "−1"], "HISS": ["+1", "0", "−1", "−3"], "TASK": ["+1", "0", "−1", "−2", "−3"], "r²SCAN": ["+1", "0", "−1"]}, "charge_transition_levels": [{"charges": "+3/+2", "eV": {"HSE06": -0.11, "HISS": 0.05, "TASK": -0.34, "r²SCAN": -0.37}, "against GaAs": {"under the valence edge": ["HSE06", "TASK", "r²SCAN"], "in the gap": ["HISS"]}, "in_HSE06": {"both_charges_can_be_the_lowest": false, "mass_weighted_distortion_angstrom_root_u": 7.7, "from the edges of GaAs, eV": {"over_valence": -0.11, "under_conduction": 1.36}, "from the edges of In₀.₅Ga₀.₅P, eV": {"over_valence": 0.24, "under_conduction": 1.51}, "at the fixed atoms of charge +3": {"vertical_level_eV": 0.35, "relaxation_energy_eV": 0.46}, "eV in a cell of twice the area": -0.08}}, {"charges": "+3/+1", "eV": {"HSE06": -0.3, "HISS": -0.09, "TASK": -0.5, "r²SCAN": -0.52}, "against GaAs": {"under the valence edge": ["HSE06", "HISS", "TASK", "r²SCAN"]}, "in_HSE06": {"both_charges_can_be_the_lowest": true, "mass_weighted_distortion_angstrom_root_u": 15.4, "note": "The two charges differ in their bonds, so the distortion and any relaxation energy include that rebonding, which may have a barrier.", "from the edges of GaAs, eV": {"over_valence": -0.3, "under_conduction": 1.54}, "from the edges of In₀.₅Ga₀.₅P, eV": {"over_valence": 0.06, "under_conduction": 1.7}, "eV in a cell of twice the area": -0.27}}, {"charges": "+2/+1", "eV": {"HSE06": -0.48, "HISS": -0.24, "TASK": -0.67, "r²SCAN": -0.67}, "against GaAs": {"under the valence edge": ["HSE06", "HISS", "TASK", "r²SCAN"]}, "in_HSE06": {"both_charges_can_be_the_lowest": false, "mass_weighted_distortion_angstrom_root_u": 9.1, "that without the shift of the whole GaAs against the rest": 8.3, "note": "The two charges differ in their bonds, so the distortion and any relaxation energy include that rebonding, which may have a barrier.", "from the edges of GaAs, eV": {"over_valence": -0.48, "under_conduction": 1.73}, "from the edges of In₀.₅Ga₀.₅P, eV": {"over_valence": -0.13, "under_conduction": 1.89}, "at the fixed atoms of charge +2": {"vertical_level_eV": 0.21, "relaxation_energy_eV": 0.69}, "eV in a cell of twice the area": -0.46}}, {"charges": "+1/0", "eV": {"HSE06": 0.65, "HISS": 0.9, "TASK": 0.53, "r²SCAN": 0.36}, "against GaAs": {"in the gap": ["HSE06", "HISS", "TASK", "r²SCAN"]}, "in_HSE06": {"both_charges_can_be_the_lowest": true, "mass_weighted_distortion_angstrom_root_u": 7.1, "from the edges of GaAs, eV": {"over_valence": 0.65, "under_conduction": 0.6}, "from the edges of In₀.₅Ga₀.₅P, eV": {"over_valence": 1.01, "under_conduction": 0.75}, "at the fixed atoms of charge +1": {"vertical_level_eV": 1.13, "relaxation_energy_eV": 0.48}, "at the fixed atoms of charge 0": {"vertical_level_eV": 0.25, "relaxation_energy_eV": 0.4}, "eV in a cell of twice the area": 0.75}}, {"charges": "0/−1", "eV": {"HSE06": 0.7, "HISS": 0.94, "TASK": 0.67, "r²SCAN": 0.47}, "against GaAs": {"in the gap": ["HSE06", "HISS", "TASK", "r²SCAN"]}, "in_HSE06": {"both_charges_can_be_the_lowest": true, "mass_weighted_distortion_angstrom_root_u": 3.2, "from the edges of GaAs, eV": {"over_valence": 0.7, "under_conduction": 0.55}, "from the edges of In₀.₅Ga₀.₅P, eV": {"over_valence": 1.06, "under_conduction": 0.7}, "at the fixed atoms of charge 0": {"vertical_level_eV": 0.98, "relaxation_energy_eV": 0.28}, "at the fixed atoms of charge −1": {"vertical_level_eV": 0.45, "relaxation_energy_eV": 0.25}, "eV in a cell of twice the area": 0.82}}, {"charges": "−1/−2", "eV": {"HSE06": 1.29, "HISS": 1.53, "TASK": 1.21, "r²SCAN": 0.98}, "against GaAs": {"over the conduction edge": ["HSE06", "r²SCAN"], "in the gap": ["HISS", "TASK"]}, "in_HSE06": {"both_charges_can_be_the_lowest": false, "mass_weighted_distortion_angstrom_root_u": 5.5, "from the edges of GaAs, eV": {"over_valence": 1.29, "under_conduction": -0.04}, "from the edges of In₀.₅Ga₀.₅P, eV": {"over_valence": 1.64, "under_conduction": 0.11}, "at the fixed atoms of charge −1": {"vertical_level_eV": 1.72, "relaxation_energy_eV": 0.43}, "at the fixed atoms of charge −2": {"vertical_level_eV": 0.88, "relaxation_energy_eV": 0.41}, "eV in a cell of twice the area": 1.21}}, {"charges": "−1/−3", "eV": {"HSE06": 1.27, "HISS": 1.48, "TASK": 1.23, "r²SCAN": 0.99}, "against GaAs": {"over the conduction edge": ["HSE06", "r²SCAN"], "in the gap": ["HISS", "TASK"]}, "in_HSE06": {"both_charges_can_be_the_lowest": true, "mass_weighted_distortion_angstrom_root_u": 10.0, "note": "The two charges differ in their bonds, so the distortion and any relaxation energy include that rebonding, which may have a barrier.", "from the edges of GaAs, eV": {"over_valence": 1.27, "under_conduction": -0.02}, "from the edges of In₀.₅Ga₀.₅P, eV": {"over_valence": 1.63, "under_conduction": 0.13}, "eV in a cell of twice the area": 1.23}}, {"charges": "−2/−3", "eV": {"HSE06": 1.26, "HISS": 1.44, "TASK": 1.24, "r²SCAN": 1.0}, "against GaAs": {"over the conduction edge": ["HSE06", "r²SCAN"], "in the gap": ["HISS", "TASK"]}, "in_HSE06": {"both_charges_can_be_the_lowest": false, "mass_weighted_distortion_angstrom_root_u": 5.9, "note": "The two charges differ in their bonds, so the distortion and any relaxation energy include that rebonding, which may have a barrier.", "from the edges of GaAs, eV": {"over_valence": 1.26, "under_conduction": -0.01}, "from the edges of In₀.₅Ga₀.₅P, eV": {"over_valence": 1.61, "under_conduction": 0.15}, "at the fixed atoms of charge −2": {"vertical_level_eV": 1.62, "relaxation_energy_eV": 0.36}, "at the fixed atoms of charge −3": {"vertical_level_eV": 0.94, "relaxation_energy_eV": 0.32}, "eV in a cell of twice the area": 1.25}}], "U = E(q+1) + E(q−1) − 2E(q), in eV, by q": {"+2": {"HSE06": -0.37, "HISS": -0.28, "TASK": -0.33, "r²SCAN": -0.31}, "+1": {"HSE06": 1.13, "HISS": 1.13, "TASK": 1.2, "r²SCAN": 1.03}, "0": {"HSE06": 0.05, "HISS": 0.04, "TASK": 0.14, "r²SCAN": 0.11}, "−1": {"HSE06": 0.59, "HISS": 0.59, "TASK": 0.54, "r²SCAN": 0.51}, "−2": {"HSE06": -0.03, "HISS": -0.09, "TASK": 0.03, "r²SCAN": 0.02}}, "charge_states": [{"charge": "+3", "formation_energy_eV": {"HSE06": 3.09, "HISS": 2.89, "r²SCAN": 3.76}, "in_HSE06": {"net_spin_moment_mu_B": 0, "atoms": [{"atom": "Ga117", "bonds_angstrom": {"P125": 2.3, "P122": 2.303, "P110": 2.319}, "bond_angles_degrees": [118.2, 118.5, 120.5], "iao_charge": 0.28, "iao_charge_in_the_clean_stack": 0.15}, {"atom": "Ga97", "bonds_angstrom": {"P112": 2.31, "As95": 2.382, "As90": 2.392}, "bond_angles_degrees": [118.4, 118.5, 119.6], "iao_charge": 0.26, "iao_charge_in_the_clean_stack": 0.11}, {"atom": "Ga101", "bonds_angstrom": {"P109": 2.316, "As89": 2.386, "As93": 2.397}, "bond_angles_degrees": [116.8, 119.1, 120.2], "iao_charge": 0.27, "iao_charge_in_the_clean_stack": 0.12}, {"atom": "In113", "bonds_angstrom": {"P121": 2.463, "P127": 2.466, "P111": 2.474}, "bond_angles_degrees": [116.0, 118.8, 119.4], "iao_charge": 0.43, "iao_charge_in_the_clean_stack": 0.3}], "distances_across_the_defect_angstrom": {"Ga101–In113": 4.8, "Ga97–In113": 4.8, "Ga117–In113": 4.86, "Ga117–Ga101": 4.94, "Ga117–Ga97": 4.94, "Ga97–Ga101": 5.03}, "largest_move_of_a_host_atom_angstrom": {"within 5 Å": 0.63, "beyond": 0.1}, "localised_orbitals": [{"eV": 0.36, "spin": "both", "filling": 0.0, "share_on_the_near_atoms": 0.71, "largest_shares": {"In113": 0.17, "Ga117": 0.13, "Ga97": 0.12, "Ga101": 0.1}}, {"eV": 1.12, "spin": "both", "filling": 0.0, "share_on_the_near_atoms": 0.58, "largest_shares": {"Ga101": 0.22, "Ga97": 0.15, "Ga100": 0.04, "Ga104": 0.04}}, {"eV": 1.35, "spin": "both", "filling": 0.0, "share_on_the_near_atoms": 0.4, "largest_shares": {"Ga97": 0.09, "Ga117": 0.08, "Ga101": 0.04, "As90": 0.02}}], "included_correction_for_periodic_images_eV": 0.36, "near_atoms_angstrom": {"Ga117": [1.68, -1.65, 1.81], "Ga97": [-1.85, -1.65, -1.64], "Ga101": [1.7, 1.9, -1.62], "In113": [-1.75, 1.79, 1.71], "P110": [2.72, -2.67, 0.0], "As90": [-0.04, -2.77, -2.74], "As93": [2.8, 0.09, -2.74], "P125": [2.68, 0.12, 2.89], "As95": [-2.92, 0.16, -2.77], "As89": [-0.11, 2.94, -2.77], "P112": [-3.0, -2.73, 0.04], "P122": [0.04, -2.82, 2.92], "P121": [0.13, 2.89, 2.86], "P109": [2.8, 3.08, 0.05], "P127": [-3.02, 0.03, 2.88], "P111": [-2.98, 3.04, -0.04], "Ga85": [1.33, -1.3, -4.19]}}, "change of HSE06's formation energy in a cell of twice the area, eV": -0.02}, {"charge": "+2", "formation_energy_eV": {"HSE06": 2.98, "HISS": 2.94, "r²SCAN": 3.39}, "in_HSE06": {"net_spin_moment_mu_B": 1, "atoms": [{"atom": "Ga117", "bonds_angstrom": {"P125": 2.308, "P122": 2.31, "P110": 2.329}, "bond_angles_degrees": [116.8, 117.6, 119.1], "iao_charge": 0.24, "iao_charge_in_the_clean_stack": 0.15}, {"atom": "Ga97", "bonds_angstrom": {"P112": 2.314, "As95": 2.392, "As90": 2.409}, "bond_angles_degrees": [116.5, 117.3, 117.5], "iao_charge": 0.21, "iao_charge_in_the_clean_stack": 0.11}, {"atom": "Ga101", "bonds_angstrom": {"P109": 2.319, "As89": 2.392, "As93": 2.408}, "bond_angles_degrees": [115.8, 118.4, 118.4], "iao_charge": 0.23, "iao_charge_in_the_clean_stack": 0.12}, {"atom": "In113", "bonds_angstrom": {"P127": 2.539, "P121": 2.541, "P111": 2.55}, "bond_angles_degrees": [104.9, 107.5, 108.2], "iao_charge": 0.19, "iao_charge_in_the_clean_stack": 0.3}], "distances_across_the_defect_angstrom": {"Ga97–In113": 4.12, "Ga101–In113": 4.19, "Ga117–In113": 4.26, "Ga117–Ga97": 4.71, "Ga117–Ga101": 4.76, "Ga97–Ga101": 4.82}, "largest_move_of_a_host_atom_angstrom": {"within 5 Å": 0.51, "beyond": 0.09}, "hirshfeld_spins": {"In113": 0.36, "Ga97": 0.08, "Ga117": 0.07, "Ga101": 0.06}, "hyperfine_couplings_MHz": [{"atom": "In113", "isotope": "In-115", "isotropic": 1398.1, "principal_values": [1293.3, 1295.1, 1605.8]}, {"atom": "P121", "isotope": "P-31", "isotropic": 34.2, "principal_values": [11.8, 14.3, 76.7]}, {"atom": "P127", "isotope": "P-31", "isotropic": 34.5, "principal_values": [16.0, 18.5, 69.2]}, {"atom": "Ga117", "isotope": "Ga-69", "isotropic": 16.2, "principal_values": [4.4, 4.5, 39.6]}], "localised_orbitals": [{"eV": -0.66, "spin": "up", "filling": 1.0, "share_on_the_near_atoms": 0.6, "largest_shares": {"In113": 0.23, "Ga117": 0.06, "Ga97": 0.06, "P121": 0.05}}, {"eV": 0.2, "spin": "down", "filling": 0.0, "share_on_the_near_atoms": 0.76, "largest_shares": {"In113": 0.25, "Ga97": 0.1, "Ga117": 0.1, "Ga101": 0.08}}, {"eV": 1.07, "spin": "up", "filling": 0.0, "share_on_the_near_atoms": 0.61, "largest_shares": {"Ga101": 0.21, "Ga97": 0.17, "Ga104": 0.04, "P109": 0.04}}, {"eV": 1.21, "spin": "down", "filling": 0.0, "share_on_the_near_atoms": 0.59, "largest_shares": {"Ga101": 0.21, "Ga97": 0.15, "Ga100": 0.04, "Ga104": 0.04}}], "included_correction_for_periodic_images_eV": 0.17, "near_atoms_angstrom": {"In113": [-1.41, 1.41, 1.32], "Ga97": [-1.78, -1.55, -1.52], "Ga117": [1.61, -1.58, 1.75], "Ga101": [1.63, 1.85, -1.54], "P110": [2.71, -2.66, 0.01], "As90": [-0.05, -2.75, -2.7], "As93": [2.78, 0.1, -2.71], "P125": [2.68, 0.12, 2.88], "P121": [0.08, 2.84, 2.8], "As95": [-2.92, 0.16, -2.75], "As89": [-0.11, 2.95, -2.76], "P112": [-3.0, -2.72, 0.06], "P122": [0.04, -2.82, 2.91], "P127": [-2.97, 0.08, 2.82], "P109": [2.79, 3.07, 0.05], "P111": [-2.92, 2.98, 0.01], "Ga85": [1.33, -1.3, -4.15]}}, "change of HSE06's formation energy in a cell of twice the area, eV": 0.0}, {"charge": "+1", "formation_energy_eV": {"HSE06": 2.5, "HISS": 2.7, "r²SCAN": 2.72}, "in_HSE06": {"net_spin_moment_mu_B": 0, "atoms": [{"atom": "Ga117", "bonds_angstrom": {"P122": 2.311, "P125": 2.311, "P110": 2.322}, "bond_angles_degrees": [117.5, 117.7, 118.1], "iao_charge": 0.24, "iao_charge_in_the_clean_stack": 0.15}, {"atom": "Ga97", "bonds_angstrom": {"P112": 2.396, "As95": 2.474, "As90": 2.546, "In113": 2.986}, "bond_angles_degrees": [97.9, 100.9, 101.8, 102.0, 106.4, 144.0], "iao_charge": 0.0, "iao_charge_in_the_clean_stack": 0.11}, {"atom": "Ga101", "bonds_angstrom": {"P109": 2.317, "As89": 2.392, "As93": 2.401}, "bond_angles_degrees": [117.0, 118.4, 118.5], "iao_charge": 0.25, "iao_charge_in_the_clean_stack": 0.12}, {"atom": "In113", "bonds_angstrom": {"P127": 2.589, "P111": 2.616, "P121": 2.667, "Ga97": 2.986}, "bond_angles_degrees": [95.7, 97.5, 98.9, 99.5, 102.5, 152.7], "iao_charge": 0.15, "iao_charge_in_the_clean_stack": 0.3}], "distances_across_the_defect_angstrom": {"Ga97–In113": 2.99, "Ga117–In113": 4.04, "Ga101–In113": 4.05, "Ga117–Ga97": 4.19, "Ga97–Ga101": 4.36, "Ga117–Ga101": 4.81}, "new_bonds_angstrom": {"Ga97–In113": 2.99}, "largest_move_of_a_host_atom_angstrom": {"within 5 Å": 0.61, "beyond": 0.18}, "localised_orbitals": [{"eV": 1.11, "spin": "both", "filling": 0.0, "share_on_the_near_atoms": 0.63, "largest_shares": {"Ga101": 0.2, "Ga97": 0.1, "In113": 0.07, "Ga117": 0.05}}, {"eV": 1.52, "spin": "both", "filling": 0.0, "share_on_the_near_atoms": 0.58, "largest_shares": {"Ga117": 0.19, "Ga101": 0.1, "Ga97": 0.05, "In113": 0.04}}, {"eV": 1.66, "spin": "both", "filling": 0.0, "share_on_the_near_atoms": 0.48, "largest_shares": {"Ga117": 0.1, "In113": 0.08, "Ga97": 0.07, "As90": 0.03}}], "included_correction_for_periodic_images_eV": 0.05, "near_atoms_angstrom": {"In113": [-1.34, 1.07, 1.02], "Ga97": [-1.5, -1.08, -1.04], "Ga117": [1.6, -1.61, 1.73], "Ga101": [1.66, 1.88, -1.57], "As90": [-0.11, -2.6, -2.55], "P121": [0.01, 2.69, 2.66], "P110": [2.73, -2.67, 0.01], "As93": [2.8, 0.11, -2.72], "P125": [2.68, 0.1, 2.86], "As95": [-2.88, 0.14, -2.69], "P112": [-2.95, -2.64, 0.04], "As89": [-0.11, 2.97, -2.76], "P122": [0.03, -2.84, 2.91], "P127": [-2.96, 0.09, 2.78], "P111": [-2.89, 2.93, 0.03], "P109": [2.81, 3.08, 0.04], "Ga85": [1.31, -1.31, -4.09]}}, "change of HSE06's formation energy in a cell of twice the area, eV": 0.03, "higher_forms_without_the_electronic_search": {"r²SCAN": [{"eV_higher": 0.08, "net_spin_moment_mu_B": 0, "new_bonds_angstrom": {"Ga101–In113": 3.01}}]}}, {"charge": "0", "formation_energy_eV": {"HSE06": 3.15, "HISS": 3.6, "r²SCAN": 3.08}, "in_HSE06": {"net_spin_moment_mu_B": 1, "atoms": [{"atom": "Ga117", "bonds_angstrom": {"P125": 2.315, "P122": 2.317, "P110": 2.319}, "bond_angles_degrees": [117.0, 117.3, 118.9], "iao_charge": 0.25, "iao_charge_in_the_clean_stack": 0.15}, {"atom": "Ga97", "bonds_angstrom": {"P112": 2.377, "As95": 2.472, "As90": 2.523, "In113": 3.023}, "bond_angles_degrees": [95.8, 103.6, 104.6, 104.9, 108.3, 137.2], "iao_charge": 0.01, "iao_charge_in_the_clean_stack": 0.11}, {"atom": "Ga101", "bonds_angstrom": {"P109": 2.385, "As89": 2.469, "As93": 2.511}, "bond_angles_degrees": [104.3, 106.1, 109.4], "iao_charge": 0.01, "iao_charge_in_the_clean_stack": 0.12}, {"atom": "In113", "bonds_angstrom": {"P111": 2.646, "P121": 2.696, "P127": 2.71, "Ga97": 3.023}, "bond_angles_degrees": [91.6, 91.7, 94.6, 94.6, 102.6, 161.5], "iao_charge": 0.15, "iao_charge_in_the_clean_stack": 0.3}], "distances_across_the_defect_angstrom": {"Ga97–In113": 3.02, "Ga101–In113": 3.14, "Ga117–In113": 3.94, "Ga97–Ga101": 3.96, "Ga117–Ga97": 4.25, "Ga117–Ga101": 4.31}, "new_bonds_angstrom": {"Ga97–In113": 3.02}, "largest_move_of_a_host_atom_angstrom": {"within 5 Å": 0.79, "beyond": 0.18}, "hirshfeld_spins": {"Ga101": 0.25, "Ga97": 0.16, "In113": 0.06, "P109": 0.05}, "hyperfine_couplings_MHz": [{"atom": "Ga101", "isotope": "Ga-69", "isotropic": 1374.8, "principal_values": [1318.9, 1323.7, 1481.8]}, {"atom": "Ga97", "isotope": "Ga-69", "isotropic": 1000.1, "principal_values": [964.2, 969.2, 1066.8]}, {"atom": "In113", "isotope": "In-115", "isotropic": -569.4, "principal_values": [-597.4, -584.2, -526.7]}, {"atom": "P109", "isotope": "P-31", "isotropic": 137.9, "principal_values": [122.2, 126.9, 164.7]}], "localised_orbitals": [{"eV": 0.26, "spin": "up", "filling": 1.0, "share_on_the_near_atoms": 0.66, "largest_shares": {"Ga101": 0.2, "Ga97": 0.14, "In113": 0.06, "P109": 0.05}}, {"eV": 0.98, "spin": "down", "filling": 0.0, "share_on_the_near_atoms": 0.66, "largest_shares": {"Ga101": 0.2, "Ga97": 0.14, "In113": 0.07, "P109": 0.05}}, {"eV": 1.57, "spin": "up", "filling": 0.0, "share_on_the_near_atoms": 0.61, "largest_shares": {"Ga117": 0.23, "Ga97": 0.06, "In113": 0.06, "P125": 0.04}}, {"eV": 1.63, "spin": "down", "filling": 0.0, "share_on_the_near_atoms": 0.61, "largest_shares": {"Ga117": 0.27, "Ga97": 0.05, "In113": 0.05, "P125": 0.04}}], "included_correction_for_periodic_images_eV": 0.0, "near_atoms_angstrom": {"In113": [-1.12, 1.1, 0.85], "Ga97": [-1.54, -1.17, -1.1], "Ga101": [1.26, 1.62, -1.14], "Ga117": [1.62, -1.6, 1.72], "As90": [-0.12, -2.64, -2.57], "As93": [2.7, 0.17, -2.61], "P121": [0.03, 2.72, 2.67], "P110": [2.74, -2.68, 0.0], "P125": [2.7, 0.11, 2.86], "P127": [-2.87, 0.15, 2.68], "As95": [-2.9, 0.13, -2.7], "As89": [-0.09, 2.94, -2.72], "P112": [-2.99, -2.68, 0.03], "P122": [0.04, -2.83, 2.89], "P111": [-2.85, 2.91, 0.02], "P109": [2.76, 3.06, 0.03], "Ga85": [1.33, -1.29, -4.05]}}, "change of HSE06's formation energy in a cell of twice the area, eV": 0.13}, {"charge": "−1", "formation_energy_eV": {"HSE06": 3.85, "HISS": 4.54, "r²SCAN": 3.54}, "in_HSE06": {"net_spin_moment_mu_B": 0, "atoms": [{"atom": "Ga117", "bonds_angstrom": {"P110": 2.319, "P122": 2.321, "P125": 2.322}, "bond_angles_degrees": [117.3, 117.3, 118.8], "iao_charge": 0.26, "iao_charge_in_the_clean_stack": 0.15}, {"atom": "Ga97", "bonds_angstrom": {"P112": 2.376, "As95": 2.517, "As90": 2.566, "In113": 2.839}, "bond_angles_degrees": [96.6, 99.2, 102.9, 106.6, 112.6, 134.8], "iao_charge": -0.07, "iao_charge_in_the_clean_stack": 0.11}, {"atom": "Ga101", "bonds_angstrom": {"P109": 2.397, "As89": 2.516, "As93": 2.572, "In113": 2.81}, "bond_angles_degrees": [97.7, 98.7, 102.5, 106.9, 112.3, 134.9], "iao_charge": -0.08, "iao_charge_in_the_clean_stack": 0.12}, {"atom": "In113", "bonds_angstrom": {"P111": 2.679, "P121": 2.759, "Ga101": 2.81, "Ga97": 2.839, "P127": 2.843}, "iao_charge": 0.14, "iao_charge_in_the_clean_stack": 0.3}], "distances_across_the_defect_angstrom": {"Ga101–In113": 2.81, "Ga97–In113": 2.84, "Ga117–In113": 3.86, "Ga97–Ga101": 3.89, "Ga117–Ga97": 4.17, "Ga117–Ga101": 4.22}, "new_bonds_angstrom": {"Ga97–In113": 2.84, "Ga101–In113": 2.81}, "largest_move_of_a_host_atom_angstrom": {"within 5 Å": 0.99, "beyond": 0.2}, "localised_orbitals": [{"eV": 0.48, "spin": "both", "filling": 1.0, "share_on_the_near_atoms": 0.67, "largest_shares": {"Ga101": 0.17, "Ga97": 0.14, "In113": 0.08, "P127": 0.04}}, {"eV": 1.75, "spin": "both", "filling": 0.0, "share_on_the_near_atoms": 0.58, "largest_shares": {"Ga117": 0.26, "In113": 0.05, "P125": 0.04, "Ga97": 0.04}}], "included_correction_for_periodic_images_eV": 0.01, "near_atoms_angstrom": {"In113": [-0.98, 1.06, 0.7], "Ga97": [-1.54, -1.16, -0.98], "Ga101": [1.19, 1.61, -0.99], "Ga117": [1.62, -1.6, 1.71], "As90": [-0.14, -2.63, -2.55], "As93": [2.67, 0.2, -2.57], "P121": [0.02, 2.71, 2.67], "P110": [2.74, -2.69, -0.01], "P127": [-2.85, 0.18, 2.66], "P125": [2.69, 0.11, 2.84], "As95": [-2.88, 0.1, -2.69], "As89": [-0.05, 2.94, -2.73], "P111": [-2.82, 2.89, 0.0], "P122": [0.03, -2.83, 2.89], "P112": [-3.02, -2.72, 0.03], "P109": [2.79, 3.09, 0.02], "Ga85": [1.32, -1.28, -4.01]}}, "change of HSE06's formation energy in a cell of twice the area, eV": 0.25}, {"charge": "−2", "formation_energy_eV": {"HSE06": 5.14, "HISS": 6.07, "r²SCAN": 4.53}, "in_HSE06": {"net_spin_moment_mu_B": 1, "atoms": [{"atom": "Ga117", "bonds_angstrom": {"P122": 2.387, "P125": 2.393, "P110": 2.427}, "bond_angles_degrees": [106.5, 108.2, 110.5], "iao_charge": 0.04, "iao_charge_in_the_clean_stack": 0.15}, {"atom": "Ga97", "bonds_angstrom": {"P112": 2.375, "As95": 2.506, "As90": 2.553, "In113": 2.785}, "bond_angles_degrees": [100.8, 101.0, 103.5, 107.8, 111.7, 129.9], "iao_charge": -0.05, "iao_charge_in_the_clean_stack": 0.11}, {"atom": "Ga101", "bonds_angstrom": {"P109": 2.395, "As89": 2.51, "As93": 2.557, "In113": 2.754}, "bond_angles_degrees": [100.4, 101.3, 103.3, 107.6, 111.6, 130.5], "iao_charge": -0.07, "iao_charge_in_the_clean_stack": 0.12}, {"atom": "In113", "bonds_angstrom": {"Ga101": 2.754, "Ga97": 2.785, "P121": 2.795, "P111": 2.866, "P127": 2.909}, "iao_charge": 0.12, "iao_charge_in_the_clean_stack": 0.3}], "distances_across_the_defect_angstrom": {"Ga101–In113": 2.75, "Ga97–In113": 2.78, "Ga117–In113": 3.11, "Ga117–Ga97": 3.82, "Ga117–Ga101": 3.87, "Ga97–Ga101": 3.93}, "new_bonds_angstrom": {"Ga97–In113": 2.78, "Ga101–In113": 2.75}, "largest_move_of_a_host_atom_angstrom": {"within 5 Å": 1.18, "beyond": 0.22}, "hirshfeld_spins": {"Ga117": 0.28, "In113": 0.11, "Ga97": 0.07, "P125": 0.06}, "hyperfine_couplings_MHz": [{"atom": "Ga117", "isotope": "Ga-69", "isotropic": 1477.6, "principal_values": [1409.0, 1412.1, 1611.6]}, {"atom": "Ga97", "isotope": "Ga-69", "isotropic": 477.6, "principal_values": [461.3, 467.5, 503.9]}, {"atom": "In113", "isotope": "In-115", "isotropic": -243.9, "principal_values": [-281.2, -277.4, -173.1]}, {"atom": "P125", "isotope": "P-31", "isotropic": 148.3, "principal_values": [127.7, 130.6, 186.4]}], "localised_orbitals": [{"eV": 0.58, "spin": "up", "filling": 1.0, "share_on_the_near_atoms": 0.68, "largest_shares": {"Ga101": 0.17, "Ga97": 0.12, "In113": 0.09, "P127": 0.06}}, {"eV": 0.65, "spin": "down", "filling": 1.0, "share_on_the_near_atoms": 0.68, "largest_shares": {"Ga101": 0.17, "Ga97": 0.13, "In113": 0.09, "P127": 0.05}}, {"eV": 0.91, "spin": "up", "filling": 1.0, "share_on_the_near_atoms": 0.71, "largest_shares": {"Ga117": 0.23, "In113": 0.08, "Ga97": 0.07, "P125": 0.06}}, {"eV": 1.68, "spin": "down", "filling": 0.0, "share_on_the_near_atoms": 0.65, "largest_shares": {"Ga117": 0.21, "In113": 0.09, "Ga97": 0.07, "P125": 0.05}}], "included_correction_for_periodic_images_eV": 0.09, "near_atoms_angstrom": {"In113": [-0.8, 0.88, 0.7], "Ga97": [-1.56, -1.17, -1.03], "Ga101": [1.22, 1.62, -1.03], "Ga117": [1.28, -1.29, 1.53], "As90": [-0.14, -2.63, -2.56], "As93": [2.68, 0.2, -2.58], "P110": [2.67, -2.62, 0.05], "P121": [0.04, 2.69, 2.66], "P127": [-2.83, 0.17, 2.65], "P125": [2.7, 0.09, 2.87], "As95": [-2.91, 0.11, -2.71], "P111": [-2.78, 2.85, 0.06], "As89": [-0.06, 2.96, -2.73], "P122": [0.07, -2.82, 2.89], "P112": [-3.01, -2.72, 0.04], "P109": [2.79, 3.08, 0.02], "Ga85": [1.32, -1.28, -4.0]}}, "change of HSE06's formation energy in a cell of twice the area, eV": 0.17, "higher_forms_without_the_electronic_search": {"r²SCAN": [{"eV_higher": 0.67, "net_spin_moment_mu_B": 1, "new_bonds_angstrom": {"Ga97–Ga101": 2.5, "Ga97–In113": 2.76, "Ga97–Ga117": 2.56}, "broken_bonds_angstrom": {"As95–Ga97": 3.25, "Ga97–P112": 3.54}}, {"eV_higher": 0.8, "net_spin_moment_mu_B": 1, "new_bonds_angstrom": {"Ga97–Ga101": 2.47, "Ga101–In113": 2.77, "Ga101–Ga117": 2.55}, "broken_bonds_angstrom": {"As89–Ga101": 3.31, "As93–Ga101": 2.84, "Ga101–P109": 3.7}}]}}, {"charge": "−3", "formation_energy_eV": {"HSE06": 6.4, "HISS": 7.5, "r²SCAN": 5.53}, "in_HSE06": {"net_spin_moment_mu_B": 0, "atoms": [{"atom": "Ga117", "bonds_angstrom": {"P122": 2.392, "P125": 2.397, "P110": 2.47, "In113": 2.649}, "bond_angles_degrees": [103.9, 104.3, 106.1, 109.9, 112.1, 120.6], "iao_charge": -0.04, "iao_charge_in_the_clean_stack": 0.15}, {"atom": "Ga97", "bonds_angstrom": {"P112": 2.392, "As95": 2.48, "As90": 2.558, "In113": 2.678}, "bond_angles_degrees": [102.1, 103.4, 108.9, 110.1, 110.9, 120.6], "iao_charge": -0.06, "iao_charge_in_the_clean_stack": 0.11}, {"atom": "Ga101", "bonds_angstrom": {"P109": 2.403, "As89": 2.494, "As93": 2.548, "In113": 2.674}, "bond_angles_degrees": [102.6, 103.2, 108.4, 109.4, 110.7, 121.7], "iao_charge": -0.06, "iao_charge_in_the_clean_stack": 0.12}, {"atom": "In113", "bonds_angstrom": {"Ga117": 2.649, "Ga101": 2.674, "Ga97": 2.678}, "bond_angles_degrees": [94.5, 95.8, 95.9], "iao_charge": 0.05, "iao_charge_in_the_clean_stack": 0.3}, {"atom": "P111", "bonds_angstrom": {"Ga98": 2.358, "Ga120": 2.367, "Ga103": 2.369}, "bond_angles_degrees": [103.9, 105.3, 109.6], "iao_charge": -0.24, "iao_charge_in_the_clean_stack": -0.18}, {"atom": "P121", "bonds_angstrom": {"Ga133": 2.369, "Ga118": 2.385, "In130": 2.536}, "bond_angles_degrees": [100.3, 103.1, 109.4], "iao_charge": -0.23, "iao_charge_in_the_clean_stack": -0.23}, {"atom": "P127", "bonds_angstrom": {"Ga119": 2.37, "Ga135": 2.381, "In129": 2.509}, "bond_angles_degrees": [103.0, 103.8, 105.8], "iao_charge": -0.26, "iao_charge_in_the_clean_stack": -0.23}], "distances_across_the_defect_angstrom": {"Ga117–In113": 2.65, "Ga101–In113": 2.67, "Ga97–In113": 2.68, "Ga97–Ga101": 3.93, "Ga117–Ga97": 3.95, "Ga117–Ga101": 3.95}, "new_bonds_angstrom": {"Ga97–In113": 2.68, "Ga101–In113": 2.67, "In113–Ga117": 2.65}, "broken_bonds_angstrom": {"P111–In113": 3.33, "In113–P121": 2.91, "In113–P127": 3.06}, "largest_move_of_a_host_atom_angstrom": {"within 5 Å": 1.59, "beyond": 0.28}, "localised_orbitals": [{"eV": 0.75, "spin": "both", "filling": 1.0, "share_on_the_near_atoms": 0.68, "largest_shares": {"Ga101": 0.18, "In113": 0.11, "Ga97": 0.09, "P127": 0.06}}, {"eV": 0.98, "spin": "both", "filling": 1.0, "share_on_the_near_atoms": 0.7, "largest_shares": {"Ga117": 0.16, "In113": 0.12, "Ga97": 0.1, "P111": 0.07}}], "included_correction_for_periodic_images_eV": 0.24, "near_atoms_angstrom": {"In113": [-0.47, 0.54, 0.68], "Ga97": [-1.6, -1.12, -1.1], "Ga101": [1.21, 1.63, -1.09], "Ga117": [1.25, -1.24, 1.63], "As90": [-0.16, -2.63, -2.57], "P110": [2.64, -2.59, 0.1], "P121": [0.03, 2.64, 2.62], "As93": [2.68, 0.2, -2.6], "P127": [-2.8, 0.17, 2.63], "P111": [-2.8, 2.86, 0.11], "P112": [-3.0, -2.7, 0.02], "P125": [2.77, 0.07, 2.94], "As95": [-2.97, 0.14, -2.74], "As89": [-0.09, 2.99, -2.73], "P122": [0.1, -2.87, 2.95], "P109": [2.78, 3.07, 0.01], "Ga85": [1.31, -1.28, -4.0], "In129": [-1.49, -1.33, 4.16], "Ga133": [1.39, 1.51, 4.2], "Ga119": [-4.25, -1.31, 1.49], "Ga118": [1.35, 4.27, 1.48], "Ga103": [-4.28, 1.58, -1.23], "Ga98": [-1.55, 4.32, -1.26], "In130": [-1.4, 4.15, 4.07], "Ga135": [-4.17, 1.41, 4.13], "Ga120": [-4.23, 4.26, 1.37]}}, "change of HSE06's formation energy in a cell of twice the area, eV": 0.16, "higher_forms_without_the_electronic_search": {"r²SCAN": [{"eV_higher": 0.52, "net_spin_moment_mu_B": 0, "new_bonds_angstrom": {"Ga97–Ga101": 2.42, "Ga97–In113": 2.54, "Ga97–Ga117": 2.39}, "broken_bonds_angstrom": {"As90–Ga97": 3.51, "As95–Ga97": 3.72, "Ga97–P112": 3.89}}, {"eV_higher": 0.62, "net_spin_moment_mu_B": 0, "new_bonds_angstrom": {"Ga97–Ga101": 2.38, "Ga101–In113": 2.53, "Ga101–Ga117": 2.39}, "broken_bonds_angstrom": {"As89–Ga101": 3.83, "As93–Ga101": 3.65, "Ga101–P109": 4.12}}]}}], "charges_tried_and_not_held": {"r²SCAN": {"−4": "an electron lay in the stack's own empty states, wholly or in part"}}, "agreement_of_the_functionals": {"formation_energies_of_one_sign": "7 of 7"}, "run_times": ["r²SCAN relaxation in our DFT code (192 atoms): 93 s on 16 vCPUs (AMD EPYC).", "search of the defect's forms with the learned potential PET-MAD, 2 runs (191 atoms): 207 to 240 s each on 16 vCPUs (AMD EPYC).", "r²SCAN single point with a search for lower states in our DFT code (192 atoms): 129 s on 32 vCPUs (AMD EPYC).", "r²SCAN rough single points on the proposed forms in our DFT code, 5 runs (191 atoms): 73 to 240 s each on 16 vCPUs (AMD EPYC, AMD EPYC 9755, Intel Xeon).", "r²SCAN relaxation in our DFT code, 56 runs (191 atoms): 12 to 29 s each on one H100.", "relaxations with a learned potential, and not DFT, 14 runs (191 atoms): 6 to 15 s each on one shared H100.", "r²SCAN single point with a search for lower states in our DFT code, 7 runs (191 atoms): 14 to 18 s each on one H100.", "HSE06 relaxation in our DFT code (192 atoms): 200 s on 32 vCPUs (AMD EPYC).", "HSE06 single point with a search for lower states in our DFT code (192 atoms): 57 s on one H200.", "HSE06 relaxation in our DFT code, 16 runs (191 to 384 atoms): 17 to 135 s each on one H100.", "HSE06 single point with a search for lower states in our DFT code, 17 runs (191 atoms): 47 to 62 s each on one H100.", "HISS single point with a search for lower states in our DFT code, 7 runs (191 atoms): 64 to 77 s each on one H100.", "HISS single point with a search for lower states in our DFT code (192 atoms): 77 s on one H200.", "TASK single point with a search for lower states in our DFT code, 7 runs (191 atoms): 14 to 20 s each on one H100.", "TASK single point with a search for lower states in our DFT code (192 atoms): 100 s on 32 vCPUs (AMD EPYC)."]}